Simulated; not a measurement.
{"formula": "CoSnS", "space_group": "Pmn2_1", "property": "lattice thermal conductivity", "of": {"temperature_K": 300}, "method": {"name": "harmonic phonons by finite displacements in r²SCAN", "program": "Our DFT code for the forces and phonopy 4.13 for the interpolation, with our own scripts for the force constants and sums", "known_error": "In our tests of r²SCAN, 11 of 136 crystals with a measured structure had an imaginary mode, and in 7 crystals whose lowest mode was at 20i to 73i cm⁻¹, VASP's lay within 9 cm⁻¹ of it."}, "notes": ["The electrons are smeared by 0.15 eV, which weakens any anomaly that comes from the Fermi surface.", "In a metal an imaginary mode can depend on the functional: in our test on a compound without moments, one of about 70i cm⁻¹ in r²SCAN was a real 75 in PBEsol.", "The k-points can move a metal's low modes far: in our tests a denser mesh raised one by half in one metal, and made a large imaginary one real in another.", "Wavevectors q are in the reciprocal axes of the conventional cell.", "The values leave out spin–orbit coupling.", "The remaining notes are on the crystal's structure and ground state.", "r²SCAN puts the magnetic metals Cr, Fe and Co too low in energy beside many of their compounds, so this crystal's energy above the hull may be too high."], "caution": "Some of these results are doubtful; see the notes after them.", "structure": {"cell": {"a": 3.263, "b": 5.163, "c": 5.931}, "sites": [["Co", "2a", 0, 0.1923, 0], ["Sn", "2a", 0, 0.4434, 0.365], ["S", "2a", 0, 0.0474, 0.6378]], "relaxed_in": "r²SCAN", "starting_structure": "a calculated one from the Alexandria database"}, "values": {"conductivity_W_per_m_K": null}, "ground_state": {"method": "r²SCAN", "program": "our DFT code", "energy_above_hull_meV_per_atom": 48, "magnetic_order": "none"}, "notes_on_the_results": {"notes": ["No conductivity was calculated, since the Boltzmann equation needs every phonon to be real.", "The imaginary modes weren't calculated again with more k-points, although too few can make one where the bands are steep.", "There are imaginary modes at 4 of the 8 wavevectors that were calculated. The lowest calculated mode is 102i cm⁻¹ at q = (1/2, 1/2, 0). It has 63% of its kinetic energy on Co, 20% on Sn and 17% on S. Co moves furthest. So the crystal, as calculated, would distort at 0 K, unless zero-point motion prevents it. Heat can make such a structure stable, which harmonic phonons can't show.", "The remaining notes are on the crystal's structure and ground state.", "Another structure of this formula, one built by analogy with a form of CoGeS, in space group P2_1/c, lies 44 meV per atom below the crystal."]}, "run_times": {"this_property": ["Our DFT code, r²SCAN single point (6 atoms, 960 k-points): 28 s on 4 vCPUs (AMD EPYC).", "Our DFT code, r²SCAN single point, 53 runs: from 10 s (6 atoms, 960 k-points) to 42 s (12 atoms, 480 k-points) on 16 vCPUs, summing to 24 min.", "phonopy, phonon spectrum and thermal properties from given force constants (6 atoms): 2 s on 4 vCPUs (AMD EPYC).", "phonopy, phonon density of states from given force constants (6 atoms): 2 s on 4 vCPUs (AMD EPYC).", "Together these used 6.5 vCPU-hours."]}}